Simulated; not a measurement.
{"material": "amorphous Al₀.₆Ta₀.₄O₁.₉ on Si", "family": "amorphous insulators on silicon, germanium and other cubic channels", "design": {"channel": "Si", "host": "Al", "guest": "Ta", "share": 0.4, "nitrogen": 0}, "what": "one periodic stack of amorphous Al₀.₆Ta₀.₄O₁.₉ and Si(001), with two interfaces", "formula": "Al24Ta16O92Si88", "method": "A stack is periodic, with two abrupt interfaces on Si(001), and has no native oxide, interlayer, hydrogen or fixed charge. The insulator has just enough extra anions to take the electrons of the faces' cut bonds. The insulator was melted and quenched between the faces by the learned potential PET-MAD, with every mass set to 25 u, under restraints that keep the channel whole, its back bonds free of anions, the anions apart and the film unpolarised. Then r²SCAN relaxed it for up to about eight steps at one k-point, with the channel's inner planes held, and lined up the two sides by the potentials at their atoms. The insulator's edges are medians over 6 cells of the glass alone, which PET-MAD quenched and r²SCAN relaxed. They are from PBE0 with 1/ε∞ of exact exchange, in one snapshot of PET-MAD's zero-point and 300 K vibrations. The channel's edges are HSE06's at r²SCAN's lattice, with the valence edge raised as spin–orbit coupling raises r²SCAN's. The code is our DFT code, but for the channel's lattice and spin–orbit shift and the glass's ε∞, which are VASP's.", "check_against_measurements": {"summary": "This method failed its check, against internal photoemission from one group on 12 channels and photoemission from seven groups on silicon. Between channels, a change in the insulator's conduction edge over the channel's valence edge was 0.68 eV off (root mean square), where 0.5 was allowed and predicting no change gives 0.70. A change of insulator was 0.69 eV off for electrons, against 0.64, and 0.87 for holes, against 0.92. Without silica, both were about twice as far off as predicting no change. Against internal photoemission, the conduction edges of insulators other than silica lay 0.5 eV too low on silicon, on average, and 0.5 eV too high on germanium. Barriers for holes were 0.7 eV too high on average, and Al₂O₃'s and HfO₂'s on silicon 0.9 to 2.3 eV too high. Nine of the alloy channels weren't compared, SiGe among them. The channel's gap, which the barrier for electrons subtracts, is unchecked, as are the density, the permittivity and the bonds.", "properties": {}}, "caveats": ["The potential feels no long-range field, and it sets where the ions near the interface end up, and so the interface's dipole. Melting eight pairs again in r²SCAN moved their mean barriers by up to 0.7 eV, and the standard errors leave that out.", "A stack has a gap if r²SCAN gives it over 0.3 eV at its one k-point. The others are averaged in, and the mean is unsound if they are the majority.", "By our own rule, a cell is partly crystallised if its cations' strongest Bragg peak is over half a perfect crystal's. Glassy ones have 0.15 to 0.4 of it, and some lie between.", "The hybrid's gaps of these glasses can miss those of real films by about 2 eV either way. Silica's is 9.9 eV against a measured 8.9 (Afanas'ev and Stesmans, 2000)."], "why_null": "On silicon, melts by this potential put the conduction edges of Al₂O₃, AlN and ZrO₂ 0.9 to 1.7 eV below those from internal photoemission, so such melts' barriers are left null where the cations are mostly Al or mostly Zr.", "against_photoemission": "This very pair wasn't compared. In the check's Al₂O₃ on Si, the insulator's conduction edge over the channel's valence edge is 1.37 eV below the median of 4 series of measurements (whose values span 0.6 eV), and the barrier for holes is 1.87 eV above the median of 6 series of measurements (whose values span 1.0 eV). This design may miss by another amount.", "this_stack": {"electron_barrier_ev": null, "hole_barrier_ev": null, "r2scan_gap_at_one_k_point_ev": 1.121}, "mean_of_all_stacks": {"electron_barrier_ev": null, "hole_barrier_ev": null, "percent_with_a_gap": 70.0}, "partly_crystallised": false, "strongest_bragg_peak_of_the_cations": 0.292, "mean_atom_of_the_channel_faces": {"bonds_to_insulator_anions": 2.0, "bonds_to_insulator_cations": 0.0, "bonds_along_the_face": 0.0, "share_with_under_four_bonds": 0.0}, "largest_force_left_ev_angstrom": 0.129, "quench_ps": 13.8, "structure_from_learned_potential": {"lattice_angstrom": [[10.88, 0.0, 0.0], [0.0, 10.88, 0.0], [0.0, 0.0, 30.037]], "sites_fractional": [["Si", 0.0071, 0.0222, 0.4523], ["Si", 0.212, 0.2346, 0.4577], ["Si", 0.0242, 0.5101, 0.4599], ["Si", 0.2152, 0.7395, 0.4517], ["Si", 0.5244, 0.0297, 0.4467], ["Si", 0.7209, 0.239, 0.454], ["Si", 0.5151, 0.5271, 0.4544], ["Si", 0.7283, 0.7364, 0.4503], ["Si", 0.1206, 0.3752, 0.4086], ["Si", 0.3683, 0.1368, 0.4104], ["Si", 0.115, 0.8812, 0.4063], ["Si", 0.371, 0.6338, 0.4102], ["Si", 0.615, 0.3787, 0.4086], ["Si", 0.8686, 0.1342, 0.4086], ["Si", 0.6288, 0.8812, 0.4047], ["Si", 0.877, 0.6193, 0.4126], ["Si", 0.9968, 0.2526, 0.3625], ["Si", 0.2515, 0.0018, 0.3636], ["Si", 0.9959, 0.7467, 0.3633], ["Si", 0.251, 0.5015, 0.3641], ["Si", 0.4951, 0.253, 0.3626], ["Si", 0.7555, 0.0039, 0.3613], ["Si", 0.498, 0.7526, 0.3626], ["Si", 0.7501, 0.4982, 0.3643], ["Si", 0.125, 0.125, 0.3169], ["Si", 0.375, 0.375, 0.3169], ["Si", 0.125, 0.625, 0.3169], ["Si", 0.375, 0.875, 0.3169], ["Si", 0.625, 0.125, 0.3169], ["Si", 0.875, 0.375, 0.3169], ["Si", 0.625, 0.625, 0.3169], ["Si", 0.875, 0.875, 0.3169], ["Si", 0.0, 0.0, 0.2717], ["Si", 0.25, 0.25, 0.2717], ["Si", 0.0, 0.5, 0.2717], ["Si", 0.25, 0.75, 0.2717], ["Si", 0.5, 0.0, 0.2717], ["Si", 0.75, 0.25, 0.2717], ["Si", 0.5, 0.5, 0.2717], ["Si", 0.75, 0.75, 0.2717], ["Si", 0.125, 0.375, 0.2264], ["Si", 0.375, 0.125, 0.2264], ["Si", 0.125, 0.875, 0.2264], ["Si", 0.375, 0.625, 0.2264], ["Si", 0.625, 0.375, 0.2264], ["Si", 0.875, 0.125, 0.2264], ["Si", 0.625, 0.875, 0.2264], ["Si", 0.875, 0.625, 0.2264], ["Si", 0.0, 0.25, 0.1811], ["Si", 0.25, 0.0, 0.1811], ["Si", 0.0, 0.75, 0.1811], ["Si", 0.25, 0.5, 0.1811], ["Si", 0.5, 0.25, 0.1811], ["Si", 0.75, 0.0, 0.1811], ["Si", 0.5, 0.75, 0.1811], ["Si", 0.75, 0.5, 0.1811], ["Si", 0.125, 0.125, 0.1358], ["Si", 0.375, 0.375, 0.1358], ["Si", 0.125, 0.625, 0.1358], ["Si", 0.375, 0.875, 0.1358], ["Si", 0.625, 0.125, 0.1358], ["Si", 0.875, 0.375, 0.1358], ["Si", 0.625, 0.625, 0.1358], ["Si", 0.875, 0.875, 0.1358], ["Si", 0.999, 0.0043, 0.0914], ["Si", 0.2546, 0.2448, 0.0921], ["Si", 0.0084, 0.4941, 0.0913], ["Si", 0.2571, 0.7405, 0.0914], ["Si", 0.5117, 0.9929, 0.0918], ["Si", 0.7526, 0.2486, 0.0871], ["Si", 0.5061, 0.4991, 0.087], ["Si", 0.7511, 0.7458, 0.0892], ["Si", 0.1353, 0.3689, 0.0462], ["Si", 0.3943, 0.1284, 0.0509], ["Si", 0.1344, 0.8776, 0.053], ["Si", 0.3782, 0.6228, 0.0406], ["Si", 0.634, 0.3757, 0.0384], ["Si", 0.8819, 0.1234, 0.0408], ["Si", 0.6275, 0.8705, 0.0419], ["Si", 0.8884, 0.6215, 0.047], ["Si", 0.9958, 0.2715, 0.9979], ["Si", 0.2758, 0.9905, 0.0126], ["Si", 0.0017, 0.7701, 0.0078], ["Si", 0.2799, 0.4626, 0.9989], ["Si", 0.4901, 0.2544, 0.9965], ["Si", 0.7838, 0.9666, 0.9983], ["Si", 0.4697, 0.7805, 0.9957], ["Si", 0.7933, 0.4847, 0.9975], ["O", 0.2935, 0.8541, 0.7784], ["O", 0.6372, 0.0969, 0.7354], ["O", 0.9626, 0.6719, 0.876], ["Ta", 0.7024, 0.3411, 0.6315], ["O", 0.2447, 0.2866, 0.8925], ["Ta", 0.3339, 0.2683, 0.8342], ["O", 0.5505, 0.5049, 0.7899], ["O", 0.0915, 0.9568, 0.908], ["O", 0.7303, 0.826, 0.6913], ["O", 0.1782, 0.844, 0.8486], ["Ta", 0.1103, 0.0647, 0.5951], ["O", 0.7944, 0.8434, 0.5798], ["O", 0.3303, 0.4012, 0.6889], ["O", 0.482, 0.596, 0.7036], ["O", 0.5703, 0.9477, 0.887], ["O", 0.4633, 0.4874, 0.5023], ["O", 0.891, 0.1127, 0.7306], ["Ta", 0.1923, 0.1173, 0.9173], ["O", 0.0486, 0.3955, 0.7825], ["Ta", 0.6767, 0.7064, 0.552], ["Ta", 0.184, 0.3662, 0.6579], ["O", 0.2201, 0.1977, 0.6438], ["Al", 0.5744, 0.9873, 0.6999], ["Al", 0.2857, 0.0745, 0.6761], ["O", 0.0963, 0.5136, 0.688], ["O", 0.5855, 0.3398, 0.7233], ["O", 0.359, 0.6335, 0.7714], ["O", 0.7039, 0.7397, 0.8843], ["Al", 0.524, 0.6163, 0.6434], ["Al", 0.0014, 0.3062, 0.8924], ["O", 0.0494, 0.9193, 0.5696], ["O", 0.2589, 0.0529, 0.5499], ["O", 0.6917, 0.3262, 0.8012], ["O", 0.115, 0.1208, 0.4666], ["O", 0.8303, 0.3951, 0.7405], ["Ta", 0.7415, 0.2274, 0.7476], ["O", 0.3639, 0.8881, 0.988], ["O", 0.8895, 0.3737, 0.9872], ["O", 0.9878, 0.0814, 0.6389], ["O", 0.9601, 0.5985, 0.7559], ["O", 0.4798, 0.2189, 0.8546], ["Al", 0.5377, 0.0849, 0.6201], ["O", 0.7468, 0.5556, 0.5424], ["O", 0.0536, 0.1624, 0.8711], ["O", 0.2272, 0.3127, 0.5033], ["O", 0.8909, 0.862, 0.9945], ["O", 0.1995, 0.0812, 0.9784], ["Ta", 0.1554, 0.7186, 0.5544], ["Al", 0.9384, 0.1757, 0.6806], ["O", 0.1453, 0.7035, 0.6198], ["O", 0.8131, 0.1451, 0.8027], ["Ta", 0.77, 0.5853, 0.8869], ["O", 0.762, 0.7877, 0.5014], ["O", 0.8642, 0.9634, 0.8592], ["Ta", 0.0076, 0.5321, 0.815], ["O", 0.4474, 0.0682, 0.6696], ["O", 0.9955, 0.4424, 0.5128], ["O", 0.0708, 0.7361, 0.9606], ["Al", 0.4931, 0.5398, 0.8435], ["O", 0.6233, 0.1282, 0.4686], ["O", 0.7204, 0.6224, 0.7482], ["Ta", 0.8351, 0.7373, 0.7302], ["Al", 0.7216, 0.4832, 0.7788], ["O", 0.0341, 0.3053, 0.6905], ["Al", 0.0925, 0.6709, 0.6752], ["O", 0.4539, 0.7042, 0.8531], ["O", 0.4951, 0.9967, 0.5747], ["O", 0.1222, 0.6242, 0.4653], ["O", 0.5108, 0.7389, 0.9466], ["O", 0.2457, 0.5815, 0.5417], ["O", 0.5241, 0.1795, 0.9527], ["Al", 0.7553, 0.2443, 0.8472], ["O", 0.6807, 0.1439, 0.8822], ["O", 0.2376, 0.808, 0.5013], ["O", 0.8557, 0.8648, 0.7701], ["Al", 0.2081, 0.0054, 0.7798], ["Ta", 0.4561, 0.4385, 0.7372], ["Al", 0.5177, 0.1101, 0.8991], ["Ta", 0.2867, 0.7241, 0.8231], ["O", 0.8236, 0.5379, 0.8254], ["O", 0.6393, 0.7172, 0.6161], ["O", 0.6437, 0.4904, 0.6477], ["O", 0.3548, 0.463, 0.8566], ["O", 0.7864, 0.2455, 0.6755], ["O", 0.5004, 0.8723, 0.731], ["O", 0.7752, 0.3136, 0.496], ["Al", 0.7345, 0.993, 0.8912], ["O", 0.4388, 0.5477, 0.6023], ["O", 0.5112, 0.7143, 0.5375], ["O", 0.3462, 0.065, 0.9043], ["O", 0.6517, 0.9932, 0.6452], ["O", 0.227, 0.9643, 0.6377], ["O", 0.4211, 0.7625, 0.657], ["Al", 0.9161, 0.8597, 0.538], ["O", 0.9482, 0.7288, 0.6817], ["O", 0.2209, 0.758, 0.6964], ["O", 0.852, 0.3389, 0.8784], ["O", 0.75, 0.9931, 0.9482], ["Al", 0.5484, 0.7895, 0.8939], ["O", 0.1504, 0.6248, 0.8095], ["Ta", 0.3714, 0.9342, 0.5398], ["O", 0.0508, 0.2492, 0.9468], ["Al", 0.1211, 0.3473, 0.5451], ["O", 0.3079, 0.8083, 0.5788], ["O", 0.0626, 0.2047, 0.5634], ["O", 0.7836, 0.5532, 0.9485], ["Al", 0.9873, 0.44, 0.7282], ["O", 0.6263, 0.6295, 0.4614], ["O", 0.0757, 0.4443, 0.8719], ["Al", 0.8336, 0.4183, 0.5335], ["Ta", 0.3863, 0.749, 0.7231], ["O", 0.2246, 0.0584, 0.727], ["O", 0.5802, 0.2367, 0.6107], ["O", 0.2256, 0.6512, 0.889], ["Al", 0.0139, 0.011, 0.8579], ["O", 0.357, 0.347, 0.7776], ["O", 0.9366, 0.9576, 0.4926], ["O", 0.2664, 0.1216, 0.8158], ["O", 0.8219, 0.3612, 0.5882], ["Al", 0.8978, 0.0172, 0.7797], ["Al", 0.2733, 0.8071, 0.6376], ["Al", 0.2285, 0.4717, 0.8957], ["O", 0.6206, 0.5104, 0.8776], ["O", 0.1593, 0.4107, 0.5991], ["Al", 0.7233, 0.8507, 0.6341], ["O", 0.0509, 0.0026, 0.7998], ["Al", 0.4115, 0.5742, 0.5477], ["Ta", 0.0949, 0.7611, 0.8993], ["O", 0.2163, 0.4929, 0.9524], ["O", 0.9923, 0.7122, 0.5364], ["O", 0.4507, 0.9505, 0.4842], ["O", 0.3859, 0.3604, 0.9868]]}, "structure_after_r2scan": {"lattice_angstrom": [[10.88, 0.0, 0.0], [0.0, 10.88, 0.0], [0.0, 0.0, 30.037]], "sites_fractional": [["Si", 0.0049, 0.0194, 0.451], ["Si", 0.21, 0.231, 0.4562], ["Si", 0.0214, 0.5087, 0.4581], ["Si", 0.2129, 0.7362, 0.4497], ["Si", 0.522, 0.0287, 0.4457], ["Si", 0.718, 0.2367, 0.4529], ["Si", 0.5141, 0.5255, 0.4535], ["Si", 0.7256, 0.7345, 0.4489], ["Si", 0.1196, 0.3731, 0.408], ["Si", 0.3671, 0.136, 0.4098], ["Si", 0.1139, 0.8799, 0.4056], ["Si", 0.3705, 0.6321, 0.4099], ["Si", 0.6137, 0.3778, 0.4082], ["Si", 0.8671, 0.1333, 0.4085], ["Si", 0.627, 0.8806, 0.4043], ["Si", 0.8749, 0.6183, 0.4121], ["Si", 0.9955, 0.2509, 0.3619], ["Si", 0.2509, 0.0011, 0.3631], ["Si", 0.9952, 0.7454, 0.3627], ["Si", 0.2498, 0.5002, 0.3636], ["Si", 0.4944, 0.2518, 0.3621], ["Si", 0.7546, 0.0031, 0.361], ["Si", 0.4974, 0.7514, 0.3621], ["Si", 0.7488, 0.4972, 0.3637], ["Si", 0.125, 0.125, 0.3169], ["Si", 0.375, 0.375, 0.3169], ["Si", 0.125, 0.625, 0.3169], ["Si", 0.375, 0.875, 0.3169], ["Si", 0.625, 0.125, 0.3169], ["Si", 0.875, 0.375, 0.3169], ["Si", 0.625, 0.625, 0.3169], ["Si", 0.875, 0.875, 0.3169], ["Si", 0.0, 0.0, 0.2717], ["Si", 0.25, 0.25, 0.2717], ["Si", 0.0, 0.5, 0.2717], ["Si", 0.25, 0.75, 0.2717], ["Si", 0.5, 0.0, 0.2717], ["Si", 0.75, 0.25, 0.2717], ["Si", 0.5, 0.5, 0.2717], ["Si", 0.75, 0.75, 0.2717], ["Si", 0.125, 0.375, 0.2264], ["Si", 0.375, 0.125, 0.2264], ["Si", 0.125, 0.875, 0.2264], ["Si", 0.375, 0.625, 0.2264], ["Si", 0.625, 0.375, 0.2264], ["Si", 0.875, 0.125, 0.2264], ["Si", 0.625, 0.875, 0.2264], ["Si", 0.875, 0.625, 0.2264], ["Si", 0.0, 0.25, 0.1811], ["Si", 0.25, 0.0, 0.1811], ["Si", 0.0, 0.75, 0.1811], ["Si", 0.25, 0.5, 0.1811], ["Si", 0.5, 0.25, 0.1811], ["Si", 0.75, 0.0, 0.1811], ["Si", 0.5, 0.75, 0.1811], ["Si", 0.75, 0.5, 0.1811], ["Si", 0.125, 0.125, 0.1358], ["Si", 0.375, 0.375, 0.1358], ["Si", 0.125, 0.625, 0.1358], ["Si", 0.375, 0.875, 0.1358], ["Si", 0.625, 0.125, 0.1358], ["Si", 0.875, 0.375, 0.1358], ["Si", 0.625, 0.625, 0.1358], ["Si", 0.875, 0.875, 0.1358], ["Si", 0.9985, 0.0048, 0.0915], ["Si", 0.253, 0.2462, 0.0919], ["Si", 0.0069, 0.4941, 0.0909], ["Si", 0.2569, 0.74, 0.0915], ["Si", 0.5112, 0.9933, 0.0916], ["Si", 0.7526, 0.2481, 0.0871], ["Si", 0.5053, 0.4985, 0.0869], ["Si", 0.7492, 0.7462, 0.0893], ["Si", 0.1322, 0.3684, 0.0449], ["Si", 0.3921, 0.1279, 0.0511], ["Si", 0.1315, 0.8753, 0.0536], ["Si", 0.376, 0.6213, 0.0402], ["Si", 0.6314, 0.3731, 0.0382], ["Si", 0.8807, 0.1228, 0.0401], ["Si", 0.6258, 0.8697, 0.0412], ["Si", 0.8821, 0.6188, 0.0467], ["Si", 0.992, 0.2713, 0.9967], ["Si", 0.2743, 0.9878, 0.0141], ["Si", 0.996, 0.7682, 0.0097], ["Si", 0.2775, 0.4625, 0.9983], ["Si", 0.4861, 0.2532, 0.9964], ["Si", 0.7821, 0.9653, 0.9984], ["Si", 0.4666, 0.779, 0.9959], ["Si", 0.7881, 0.481, 0.9969], ["O", 0.2763, 0.8569, 0.7789], ["O", 0.625, 0.0925, 0.733], ["O", 0.9442, 0.6636, 0.8809], ["Ta", 0.694, 0.3368, 0.6288], ["O", 0.2379, 0.2825, 0.8914], ["Ta", 0.3298, 0.2631, 0.8345], ["O", 0.5399, 0.499, 0.7871], ["O", 0.0921, 0.9462, 0.9118], ["O", 0.7222, 0.8101, 0.6889], ["O", 0.1345, 0.8404, 0.8456], ["Ta", 0.1018, 0.0585, 0.5924], ["O", 0.7848, 0.837, 0.5784], ["O", 0.3195, 0.3915, 0.6871], ["O", 0.4669, 0.5892, 0.7029], ["O", 0.5644, 0.946, 0.8874], ["O", 0.4628, 0.4821, 0.5013], ["O", 0.8814, 0.1092, 0.7276], ["Ta", 0.1862, 0.1076, 0.919], ["O", 0.0391, 0.3841, 0.7798], ["Ta", 0.6677, 0.7021, 0.5493], ["Ta", 0.173, 0.3597, 0.6554], ["O", 0.209, 0.1916, 0.6397], ["Al", 0.5579, 0.9859, 0.6977], ["Al", 0.2765, 0.0714, 0.6722], ["O", 0.087, 0.5063, 0.6862], ["O", 0.5755, 0.3311, 0.7207], ["O", 0.3464, 0.6364, 0.773], ["O", 0.6932, 0.7434, 0.8834], ["Al", 0.5134, 0.6101, 0.6419], ["Al", 0.004, 0.2909, 0.8892], ["O", 0.0401, 0.9135, 0.5677], ["O", 0.2561, 0.0451, 0.5502], ["O", 0.6846, 0.3186, 0.7991], ["O", 0.1137, 0.117, 0.466], ["O", 0.8184, 0.3898, 0.738], ["Ta", 0.7318, 0.2204, 0.7452], ["O", 0.3616, 0.8877, 0.9881], ["O", 0.8887, 0.3753, 0.984], ["O", 0.9773, 0.0757, 0.6359], ["O", 0.9503, 0.5869, 0.7549], ["O", 0.4768, 0.2159, 0.8544], ["Al", 0.533, 0.0774, 0.617], ["O", 0.7403, 0.5517, 0.5421], ["O", 0.057, 0.1432, 0.8706], ["O", 0.2252, 0.3075, 0.5024], ["O", 0.8901, 0.8609, 0.9921], ["O", 0.1969, 0.0791, 0.9801], ["Ta", 0.1491, 0.7112, 0.5518], ["Al", 0.9272, 0.1702, 0.6771], ["O", 0.1381, 0.6961, 0.618], ["O", 0.8001, 0.1329, 0.7996], ["Ta", 0.7585, 0.5892, 0.8866], ["O", 0.7591, 0.7866, 0.5005], ["O", 0.8682, 0.9537, 0.8609], ["Ta", 0.9973, 0.5169, 0.814], ["O", 0.4377, 0.0661, 0.6656], ["O", 0.9911, 0.4393, 0.5108], ["O", 0.0666, 0.7243, 0.9634], ["Al", 0.4791, 0.5444, 0.8397], ["O", 0.621, 0.1258, 0.4683], ["O", 0.7129, 0.6186, 0.7491], ["Ta", 0.8283, 0.7304, 0.7291], ["Al", 0.7122, 0.4776, 0.7784], ["O", 0.0234, 0.2986, 0.6878], ["Al", 0.0848, 0.6633, 0.6728], ["O", 0.4371, 0.7079, 0.8517], ["O", 0.4928, 0.9838, 0.573], ["O", 0.1202, 0.6222, 0.4655], ["O", 0.5023, 0.7363, 0.9461], ["O", 0.2398, 0.5734, 0.5402], ["O", 0.5194, 0.1801, 0.9519], ["Al", 0.7511, 0.2333, 0.8442], ["O", 0.6784, 0.1369, 0.8808], ["O", 0.2349, 0.8028, 0.5002], ["O", 0.8532, 0.8618, 0.7671], ["Al", 0.2013, 0.0101, 0.7763], ["Ta", 0.4458, 0.4279, 0.7352], ["Al", 0.5155, 0.1069, 0.8992], ["Ta", 0.2639, 0.7271, 0.8226], ["O", 0.8158, 0.5313, 0.8253], ["O", 0.6277, 0.7108, 0.6136], ["O", 0.6328, 0.4841, 0.6466], ["O", 0.3458, 0.4613, 0.8548], ["O", 0.7762, 0.2407, 0.6731], ["O", 0.4845, 0.8704, 0.7286], ["O", 0.7711, 0.3104, 0.4954], ["Al", 0.734, 0.9863, 0.8913], ["O", 0.4297, 0.5399, 0.6007], ["O", 0.5002, 0.7109, 0.5361], ["O", 0.3408, 0.0627, 0.9033], ["O", 0.6419, 0.9841, 0.6448], ["O", 0.2157, 0.9572, 0.6364], ["O", 0.4107, 0.7545, 0.6556], ["Al", 0.9061, 0.8531, 0.5354], ["O", 0.9417, 0.7201, 0.681], ["O", 0.2109, 0.7516, 0.6953], ["O", 0.8584, 0.322, 0.8715], ["O", 0.7454, 0.9935, 0.9484], ["Al", 0.5358, 0.7889, 0.8933], ["O", 0.1351, 0.6195, 0.8082], ["Ta", 0.3666, 0.9254, 0.538], ["O", 0.0471, 0.2432, 0.9454], ["Al", 0.1151, 0.3416, 0.5423], ["O", 0.2983, 0.8017, 0.5774], ["O", 0.0566, 0.198, 0.5603], ["O", 0.7656, 0.5471, 0.9474], ["Al", 0.9769, 0.4322, 0.7261], ["O", 0.6246, 0.6289, 0.4633], ["O", 0.0726, 0.4369, 0.8698], ["Al", 0.829, 0.416, 0.5319], ["Ta", 0.3746, 0.743, 0.7219], ["O", 0.2204, 0.0604, 0.7238], ["O", 0.5765, 0.2288, 0.6073], ["O", 0.2119, 0.6564, 0.8873], ["Al", 0.0232, 0.9873, 0.8551], ["O", 0.3492, 0.3419, 0.7769], ["O", 0.9343, 0.9536, 0.4913], ["O", 0.2664, 0.1173, 0.8136], ["O", 0.8166, 0.3579, 0.5868], ["Al", 0.8938, 0.0146, 0.7765], ["Al", 0.2638, 0.8009, 0.6356], ["Al", 0.2238, 0.4627, 0.8949], ["O", 0.6087, 0.5169, 0.8732], ["O", 0.1469, 0.4044, 0.597], ["Al", 0.7129, 0.8418, 0.6324], ["O", 0.0456, 0.0087, 0.7955], ["Al", 0.4051, 0.5672, 0.5459], ["Ta", 0.0781, 0.7554, 0.9026], ["O", 0.2176, 0.4939, 0.9507], ["O", 0.9848, 0.7067, 0.5355], ["O", 0.4457, 0.9492, 0.483], ["O", 0.3822, 0.359, 0.9861]]}, "definitions": "The barrier for holes is the channel's valence edge less the insulator's, and that for electrons is the insulator's conduction edge less the channel's. By our own rule, the glass's valence edge passes over one filled level for every 20 anions, which in oxides usually puts it 0.2 to 0.7 eV under the highest, and with nitrogen can put it further. Its conduction edge passes over up to as many empty levels that are spread over fewer than ten atoms.", "run_times": ["r²SCAN and HSE06 on the channel's crystal in our DFT code (8 atoms): 26 s on 16 vCPUs (Intel Xeon).", "melt, quench and vibrations of the glass with PET-MAD, 6 runs (110 atoms): 2,132 to 2,252 s each on 4 vCPUs (AMD EPYC).", "r²SCAN relaxation of the glass in our DFT code, 6 runs (110 atoms): 205 to 323 s each on 16 vCPUs (AMD EPYC, Intel Xeon).", "levels of the glass in our DFT code, once with HSE06 and twice with dielectric-dependent PBE0, 6 runs (110 atoms): 183 to 778 s each on 16 vCPUs (AMD EPYC, Intel Xeon).", "melt and quench of the insulator on the channel with PET-MAD, 10 runs (220 atoms): 683 to 1,716 s each on 16 vCPUs (AMD EPYC, Intel Xeon).", "r²SCAN relaxation of the stack in our DFT code, 10 runs (220 atoms): 88 to 521 s each on 16 vCPUs (AMD EPYC, Intel Xeon)."]}